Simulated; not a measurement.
{"material": "amorphous Hf₇₆Y₁₈Si₆ oxide", "family": "amorphous high-κ oxides", "design": {"base": "Hf", "second": "Si", "second_percent": 6, "third": "Y", "third_percent": 18, "fourth": null, "fourth_percent": 0, "nitrogen": 0}, "nominal_atomic_percent": {"Hf": 26.12, "O": 65.64, "Si": 2.06, "Y": 6.19}, "method": "One cell of this glass, which learned potentials quenched from the melt and DFT then relaxed. One cell's values scatter about the glass's. Springs kept the hot anions from pairing. So fast a quench leaves more disorder than a real glass has, and the composition may really crystallise or unmix. VASP then calculated the cells in r²SCAN+rVV10 at one k-point, without spin. A cell counts as relaxed if no force is over 0.15 eV/Å. A learned potential proposes how the ions follow a strain or a field, and directions in which it slides are pinned. That can leave one cell's modulus a fifth too high. The moduli are Voigt's averages, an upper bound. Neighbours are counted within 1.32 times the cation's usual distance to its three nearest anions, and their means are over the cations. The mean bond length averages each kind of bond's median. The formation energy is from the elements' crystals and molecules, whose runs had their own cutoff and k-meshes, with no correction. The electrons' responses are plain r²SCAN's. The spectrum is of independent electrons on a finer mesh, with the empty bands raised by HSE06's shift. Tauc's line is fitted where α is 30,000 to 200,000 per cm, and no gap is given where it ends well below the cells' lowest transitions. The index is at 633 nm, from ε∞ in a finite field, with that spectrum's dispersion.", "check_against_measurements": {"summary": "Against measurements on dense films and bulk glasses of oxides and oxynitrides, this method's mean error, and its root-mean-square error in a change, were: density 1% low and 5% (45 cases); Young's modulus 18% low and 21% (29 cases); index 1% high and 3% (34 cases); dielectric constant κ 3% low and 37% (76 cases); Tauc gap 13% low and 23% (31 cases, and 1 with no value). Over amorphous materials of all sorts, they were 1% high and 2% for 50 bond lengths, and 1% high and 13% for 53 coordination numbers. No formation energy or thermal conductivity was compared.", "properties": {"density": {"bar": "met", "least_change_taken_as_resolved": "12%"}, "Young's modulus": {"bar": "missed, with an error in a change of 21% (23% among films), against a bar of 11% and 64% for predicting no change", "least_change_taken_as_resolved": "26%"}, "refractive index": {"bar": "missed, with an error in a change of 4.1% among films, against a bar of 3.5% and 19% for predicting no change", "least_change_taken_as_resolved": "7%"}, "dielectric constant κ": {"bar": "missed, with an error in a change of 37% (45% among films), against a bar of 15% and 90% for predicting no change", "least_change_taken_as_resolved": "57%"}, "Tauc gap": {"bar": "missed, with an error in a change of 23%, against a bar of 9% and 39% for predicting no change", "least_change_taken_as_resolved": "26%"}, "mean bond length": {"bar": "missed, with an error in a change of 2.7% among films, against a bar of 2% and 22% for predicting no change", "least_change_taken_as_resolved": "4%"}, "mean coordination number": {"bar": "missed, with an error in a change of 13% (15% among films), against a bar of 10% and 69% for predicting no change", "least_change_taken_as_resolved": "17%"}}}, "atoms_in_the_cell": {"Hf": 26, "O": 65, "Si": 2, "Y": 6}, "density_g_per_cm3": 8.664, "youngs_modulus_gpa": 147.807, "mean_coordination": 6.412, "mean_bond_length_angstrom": 2.132, "formation_energy_ev_per_atom": -3.715, "bulk_modulus_gpa": 123.136, "shear_modulus_gpa": 56.852, "failures": [], "structure_from_the_learned_potential": {"cubic_cell_side_angstrom": 10.667, "positions_angstrom": {"Hf": [[10.347, 2.863, 4.375], [2.18, 4.691, 8.634], [9.395, 3.064, 0.655], [4.549, 2.569, 7.922], [7.193, 4.399, 9.082], [4.966, 0.32, 4.486], [8.186, 0.603, 5.657], [2.948, 8.51, 10.083], [4.495, 5.944, 3.258], [9.854, 2.423, 7.766], [5.883, 9.169, 1.322], [7.788, 0.558, 9.481], [6.226, 7.561, 8.917], [0.375, 9.494, 8.394], [9.787, 5.993, 3.291], [8.12, 4.833, 5.867], [9.366, 8.717, 0.617], [10.407, 8.337, 5.329], [9.946, 6.367, 8.296], [4.304, 4.723, 0.304], [4.443, 1.251, 0.737], [5.038, 5.632, 6.268], [7.245, 6.252, 1.206], [6.89, 8.029, 4.535], [1.78, 1.557, 9.676], [1.918, 3.197, 2.116]], "O": [[8.998, 1.094, 0.313], [0.988, 9.735, 6.211], [0.015, 7.745, 3.437], [2.074, 8.28, 8.26], [4.289, 1.767, 5.982], [2.46, 2.697, 7.967], [3.081, 10.226, 4.491], [7.854, 9.464, 1.877], [3.014, 6.169, 9.978], [2.097, 8.086, 1.16], [4.11, 10.1, 7.437], [7.875, 2.631, 1.929], [8.524, 9.222, 5.008], [2.209, 1.393, 1.131], [0.71, 0.845, 8.042], [6.943, 1.305, 4.301], [2.478, 3.681, 10.438], [9.988, 8.093, 7.316], [2.965, 5.272, 2.068], [4.118, 3.099, 1.599], [7.691, 6.703, 3.247], [10.612, 7.719, 9.857], [1.154, 5.402, 7.004], [4.019, 4.61, 7.726], [5.77, 4.912, 1.858], [9.161, 4.513, 7.625], [7.293, 7.96, 0.11], [10.494, 9.904, 1.732], [3.827, 1.321, 9.479], [6.14, 1.178, 7.964], [6.705, 9.484, 8.422], [5.373, 7.29, 1.975], [0.703, 4.893, 4.344], [6.443, 4.243, 7.122], [0.203, 4.597, 1.793], [3.213, 5.299, 5.134], [6.928, 6.553, 5.991], [4.8, 7.316, 4.784], [10.519, 2.282, 2.272], [8.823, 0.655, 7.576], [8.627, 2.686, 5.958], [9.217, 9.738, 9.53], [3.908, 10.008, 1.181], [6.228, 0.353, 0.218], [9.458, 6.393, 5.404], [5.634, 4.702, 4.458], [0.063, 2.704, 9.687], [6.262, 10.062, 5.969], [1.583, 7.256, 5.368], [1.664, 10.157, 9.992], [8.156, 2.623, 9.181], [0.479, 2.717, 6.205], [5.805, 9.399, 3.462], [4.929, 1.208, 2.772], [8.185, 4.695, 0.215], [9.803, 0.87, 4.474], [8.797, 4.253, 4.004], [4.91, 8.462, 10.147], [9.364, 6.747, 1.356], [4.796, 7.251, 7.513], [5.438, 3.387, 9.73], [1.796, 2.388, 3.923], [5.901, 5.829, 10.091], [7.941, 6.411, 8.654], [0.427, 5.262, 9.474]], "Si": [[1.644, 5.635, 5.449], [5.681, 10.351, 7.49]], "Y": [[2.054, 1.202, 6.0], [8.815, 0.622, 2.454], [1.066, 6.229, 0.655], [3.134, 8.508, 6.292], [1.911, 9.999, 2.237], [6.179, 3.042, 3.066]]}}, "structure_relaxed_by_dft": {"cubic_cell_side_angstrom": 10.632, "positions_angstrom": {"Hf": [[10.313, 2.847, 4.349], [2.14, 4.656, 8.631], [9.383, 3.068, 0.647], [4.544, 2.578, 7.887], [7.185, 4.382, 9.058], [4.962, 0.318, 4.454], [8.159, 0.592, 5.649], [2.944, 8.471, 10.035], [4.486, 5.922, 3.248], [9.832, 2.422, 7.737], [5.851, 9.148, 1.314], [7.768, 0.559, 9.446], [6.219, 7.538, 8.872], [0.358, 9.462, 8.365], [9.736, 5.956, 3.272], [8.055, 4.811, 5.829], [9.323, 8.68, 0.611], [10.37, 8.31, 5.3], [9.924, 6.336, 8.258], [4.296, 4.719, 0.297], [4.444, 1.275, 0.716], [4.994, 5.615, 6.271], [7.211, 6.236, 1.197], [6.861, 8.002, 4.54], [1.785, 1.539, 9.642], [1.928, 3.199, 2.108]], "O": [[9.008, 1.088, 0.294], [0.976, 9.704, 6.177], [0.024, 7.692, 3.41], [2.054, 8.243, 8.215], [4.296, 1.768, 5.958], [2.454, 2.697, 7.932], [3.075, 10.189, 4.48], [7.825, 9.426, 1.885], [2.99, 6.157, 9.961], [2.116, 8.071, 1.169], [4.081, 10.081, 7.425], [7.849, 2.61, 1.89], [8.494, 9.194, 4.978], [2.22, 1.396, 1.115], [0.72, 0.847, 8.008], [6.929, 1.291, 4.278], [2.484, 3.659, 10.417], [9.943, 8.066, 7.281], [2.94, 5.256, 2.072], [4.108, 3.099, 1.618], [7.642, 6.67, 3.243], [10.59, 7.707, 9.821], [1.117, 5.38, 6.999], [3.991, 4.621, 7.752], [5.752, 4.894, 1.854], [9.098, 4.496, 7.601], [7.269, 7.943, 0.103], [10.458, 9.861, 1.726], [3.821, 1.311, 9.422], [6.141, 1.191, 7.922], [6.684, 9.462, 8.397], [5.333, 7.26, 1.948], [0.682, 4.857, 4.338], [6.385, 4.215, 7.117], [0.184, 4.585, 1.8], [3.196, 5.254, 5.144], [6.891, 6.548, 6.014], [4.768, 7.287, 4.772], [10.5, 2.274, 2.261], [8.831, 0.633, 7.547], [8.588, 2.67, 5.943], [9.177, 9.695, 9.492], [3.907, 9.991, 1.149], [6.222, 0.356, 0.208], [9.399, 6.358, 5.377], [5.658, 4.705, 4.469], [0.092, 2.72, 9.641], [6.238, 10.02, 5.947], [1.565, 7.217, 5.355], [1.655, 10.114, 9.96], [8.141, 2.608, 9.14], [0.479, 2.72, 6.18], [5.771, 9.345, 3.451], [4.943, 1.189, 2.735], [8.157, 4.68, 0.219], [9.781, 0.858, 4.463], [8.735, 4.211, 3.971], [4.905, 8.431, 10.107], [9.318, 6.722, 1.346], [4.763, 7.245, 7.493], [5.429, 3.358, 9.727], [1.808, 2.375, 3.91], [5.881, 5.815, 10.051], [7.926, 6.393, 8.642], [0.401, 5.245, 9.483]], "Si": [[1.624, 5.598, 5.441], [5.655, 10.327, 7.467]], "Y": [[2.055, 1.198, 5.975], [8.797, 0.613, 2.438], [1.054, 6.24, 0.681], [3.112, 8.493, 6.253], [1.909, 9.984, 2.22], [6.186, 3.037, 3.065]]}}, "run_times": ["melt and quench on the learned potential PET-MAD-S 1.6 (with VASP's single points, to correct its pressure), 6 runs (99 atoms): 6,061 to 10,644 s each on 4 vCPUs (AMD EPYC).", "r²SCAN+rVV10 relaxation in VASP, 6 runs (99 atoms): 256 to 826 s each on 16 vCPUs (AMD EPYC, Intel Xeon).", "r²SCAN response to a field in VASP, 4 runs (99 atoms): 1,129 to 1,822 s each on 16 vCPUs (AMD EPYC, Intel Xeon).", "r²SCAN+rVV10 force constants in VASP, 4 runs (99 atoms): 522 to 1,160 s each on 16 vCPUs (AMD EPYC, Intel Xeon).", "r²SCAN+rVV10 elastic constants in VASP, 6 runs (99 atoms): 794 to 1,313 s each on 16 vCPUs (AMD EPYC, Intel Xeon).", "HSE06 levels in VASP, 4 runs (99 atoms): 182 to 352 s each on 16 vCPUs (AMD EPYC, Intel Xeon).", "r²SCAN optical spectrum in VASP, 4 runs (99 atoms): 310 to 835 s each on 16 vCPUs (AMD EPYC)."]}